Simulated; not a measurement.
{"series": "elimination from an adsorbed fragment, as the site changes (reaction: PH₂* + H* → PH* + H₂(g); crystal: Si; face: (001)-2×1; cover of the other sites: H; site's atoms: Ge and Ge)", "what_changes": "the site", "about": "These values are gathered from the members' own records, and the series may have further members that aren't given here. A pair of members is compared in the methods that have both. The methods disagree on it if two put it in opposite orders, each by more than any stated margin, and it's otherwise too close to tell if one is within that margin. Signs are counted likewise. A percentage is null where the mean size is within the margin. Agreement between methods doesn't show that they're right.", "quantities": [{"quantity": "the barrier from the lowest earlier minimum on the surface to the saddle, in eV", "methods_and_checks": [{"for": ["at neighbouring atoms of two dimers in one row (Ge–PH₂ and Ge–H)"], "about": "Plane-wave PAW DFT on slabs in the DFT code, with no zero-point terms. A learned potential proposed the structures, r²SCAN+rVV10 converged them, and any other method is a single point on those. This sort of step hasn't been checked against measurements. Where 17 of our saddles' energies from the gas were set against experiments, mostly for small molecules on silicon and metals, r²SCAN+rVV10 was off by 0.38 eV on average (70% of their mean size), and too low in 16. On the same structures the error was 0.30 eV (55%) in rev-vdW-DF2, 0.28 eV (51%) in RPBE. RPBE has no dispersion term, so can put a state that dispersion binds, as it does a large adsorbed molecule, far too high. The methods' agreement is therefore also counted without it. A value “on a cluster” is a hybrid's on the slab, corrected to the named method on a cluster that is cut from it, and so isn't independent of that hybrid's."}, {"for": ["at the two atoms of one dimer (Ge–PH₂ and Ge–H)"], "about": "Plane-wave PAW DFT on slabs in the DFT code, with no zero-point terms. A learned potential proposed the structures, r²SCAN+rVV10 converged them, and any other method is a single point on those. This sort of step hasn't been checked against measurements. Where 17 of our saddles' energies from the gas were set against experiments, mostly for small molecules on silicon and metals, r²SCAN+rVV10 was off by 0.38 eV on average (70% of their mean size), and too low in 16. On the same structures the error was 0.30 eV (55%) in rev-vdW-DF2, 0.28 eV (51%) in RPBE. RPBE has no dispersion term, so can put a state that dispersion binds, as it does a large adsorbed molecule, far too high. The methods' agreement is therefore also counted without it."}], "members": [{"member": "at neighbouring atoms of two dimers in one row (Ge–PH₂ and Ge–H)", "note": "Its own record lists a doubt.", "r²SCAN+rVV10": 2.11, "HSE06-D3(BJ)": 2.17, "rev-vdW-DF2": 1.99, "RPBE": 1.98}, {"member": "at the two atoms of one dimer (Ge–PH₂ and Ge–H)", "note": "Its own record lists a doubt.", "r²SCAN+rVV10": 2.12, "HSE06-D3(BJ)": 2.19, "rev-vdW-DF2": 1.88, "RPBE": 1.91}], "agreement": {"margin": 0.03, "all methods but RPBE": {"on_each_member's_sign": {"agree": 2, "disagree": 0}, "on_each_pair's_order": {"agree": 0, "disagree": 0, "too_close_to_tell": 1}}, "all methods": {"on_each_member's_sign": {"agree": 2, "disagree": 0}, "on_each_pair's_order": {"agree": 0, "disagree": 0, "too_close_to_tell": 1}}, "HSE06-D3(BJ) against r²SCAN+rVV10": {"on_each_member's_sign": {"agree": 2, "disagree": 0}, "on_each_pair's_order": {"agree": 0, "disagree": 0, "too_close_to_tell": 1}, "mean_difference": 0.065, "mean_absolute_difference_as_percent_of_the_mean_size": 3.1, "mean_absolute_difference_in_changes_between_members_as_percent_of_their_mean_size": null}, "rev-vdW-DF2 against r²SCAN+rVV10": {"on_each_member's_sign": {"agree": 2, "disagree": 0}, "on_each_pair's_order": {"agree": 0, "disagree": 0, "too_close_to_tell": 1}, "mean_difference": -0.18, "mean_absolute_difference_as_percent_of_the_mean_size": 8.5, "mean_absolute_difference_in_changes_between_members_as_percent_of_their_mean_size": null}, "RPBE against r²SCAN+rVV10": {"on_each_member's_sign": {"agree": 2, "disagree": 0}, "on_each_pair's_order": {"agree": 0, "disagree": 0, "too_close_to_tell": 1}, "mean_difference": -0.17, "mean_absolute_difference_as_percent_of_the_mean_size": 8.0, "mean_absolute_difference_in_changes_between_members_as_percent_of_their_mean_size": null}}}, {"quantity": "the largest rise on the whole way from the reactants to the products, any desorption included, in eV", "methods_and_checks": [{"for": ["at neighbouring atoms of two dimers in one row (Ge–PH₂ and Ge–H)"], "about": "Plane-wave PAW DFT on slabs in the DFT code, with no zero-point terms. A learned potential proposed the structures, r²SCAN+rVV10 converged them, and any other method is a single point on those. This sort of step hasn't been checked against measurements. Where 17 of our saddles' energies from the gas were set against experiments, mostly for small molecules on silicon and metals, r²SCAN+rVV10 was off by 0.38 eV on average (70% of their mean size), and too low in 16. On the same structures the error was 0.30 eV (55%) in rev-vdW-DF2, 0.28 eV (51%) in RPBE. RPBE has no dispersion term, so can put a state that dispersion binds, as it does a large adsorbed molecule, far too high. The methods' agreement is therefore also counted without it. A value “on a cluster” is a hybrid's on the slab, corrected to the named method on a cluster that is cut from it, and so isn't independent of that hybrid's."}, {"for": ["at the two atoms of one dimer (Ge–PH₂ and Ge–H)"], "about": "Plane-wave PAW DFT on slabs in the DFT code, with no zero-point terms. A learned potential proposed the structures, r²SCAN+rVV10 converged them, and any other method is a single point on those. This sort of step hasn't been checked against measurements. Where 17 of our saddles' energies from the gas were set against experiments, mostly for small molecules on silicon and metals, r²SCAN+rVV10 was off by 0.38 eV on average (70% of their mean size), and too low in 16. On the same structures the error was 0.30 eV (55%) in rev-vdW-DF2, 0.28 eV (51%) in RPBE. RPBE has no dispersion term, so can put a state that dispersion binds, as it does a large adsorbed molecule, far too high. The methods' agreement is therefore also counted without it."}], "members": [{"member": "at neighbouring atoms of two dimers in one row (Ge–PH₂ and Ge–H)", "note": "Its own record lists a doubt.", "r²SCAN+rVV10": 2.11, "HSE06-D3(BJ)": 2.17, "rev-vdW-DF2": 1.99, "RPBE": 1.98}, {"member": "at the two atoms of one dimer (Ge–PH₂ and Ge–H)", "note": "Its own record lists a doubt.", "r²SCAN+rVV10": 2.12, "HSE06-D3(BJ)": 2.19, "rev-vdW-DF2": 1.99, "RPBE": 1.91}], "agreement": {"margin": 0.03, "all methods but RPBE": {"on_each_member's_sign": {"agree": 2, "disagree": 0}, "on_each_pair's_order": {"agree": 0, "disagree": 0, "too_close_to_tell": 1}}, "all methods": {"on_each_member's_sign": {"agree": 2, "disagree": 0}, "on_each_pair's_order": {"agree": 0, "disagree": 0, "too_close_to_tell": 1}}, "HSE06-D3(BJ) against r²SCAN+rVV10": {"on_each_member's_sign": {"agree": 2, "disagree": 0}, "on_each_pair's_order": {"agree": 0, "disagree": 0, "too_close_to_tell": 1}, "mean_difference": 0.065, "mean_absolute_difference_as_percent_of_the_mean_size": 3.1, "mean_absolute_difference_in_changes_between_members_as_percent_of_their_mean_size": null}, "rev-vdW-DF2 against r²SCAN+rVV10": {"on_each_member's_sign": {"agree": 2, "disagree": 0}, "on_each_pair's_order": {"agree": 0, "disagree": 0, "too_close_to_tell": 1}, "mean_difference": -0.125, "mean_absolute_difference_as_percent_of_the_mean_size": 5.9, "mean_absolute_difference_in_changes_between_members_as_percent_of_their_mean_size": null}, "RPBE against r²SCAN+rVV10": {"on_each_member's_sign": {"agree": 2, "disagree": 0}, "on_each_pair's_order": {"agree": 0, "disagree": 0, "too_close_to_tell": 1}, "mean_difference": -0.17, "mean_absolute_difference_as_percent_of_the_mean_size": 8.0, "mean_absolute_difference_in_changes_between_members_as_percent_of_their_mean_size": null}}}, {"quantity": "the reaction energy, in eV", "methods_and_checks": [{"for": ["at neighbouring atoms of two dimers in one row (Ge–PH₂ and Ge–H)"], "about": "Plane-wave PAW DFT on slabs in the DFT code, with no zero-point terms. A learned potential proposed the structures, r²SCAN+rVV10 converged them, and any other method is a single point on those. This sort of step hasn't been checked against measurements. Where 17 of our saddles' energies from the gas were set against experiments, mostly for small molecules on silicon and metals, r²SCAN+rVV10 was off by 0.38 eV on average (70% of their mean size), and too low in 16. On the same structures the error was 0.30 eV (55%) in rev-vdW-DF2, 0.28 eV (51%) in RPBE. RPBE has no dispersion term, so can put a state that dispersion binds, as it does a large adsorbed molecule, far too high. The methods' agreement is therefore also counted without it. A value “on a cluster” is a hybrid's on the slab, corrected to the named method on a cluster that is cut from it, and so isn't independent of that hybrid's."}, {"for": ["at the two atoms of one dimer (Ge–PH₂ and Ge–H)"], "about": "Plane-wave PAW DFT on slabs in the DFT code, with no zero-point terms. A learned potential proposed the structures, r²SCAN+rVV10 converged them, and any other method is a single point on those. This sort of step hasn't been checked against measurements. Where 17 of our saddles' energies from the gas were set against experiments, mostly for small molecules on silicon and metals, r²SCAN+rVV10 was off by 0.38 eV on average (70% of their mean size), and too low in 16. On the same structures the error was 0.30 eV (55%) in rev-vdW-DF2, 0.28 eV (51%) in RPBE. RPBE has no dispersion term, so can put a state that dispersion binds, as it does a large adsorbed molecule, far too high. The methods' agreement is therefore also counted without it."}], "members": [{"member": "at neighbouring atoms of two dimers in one row (Ge–PH₂ and Ge–H)", "note": "Its own record lists a doubt.", "r²SCAN+rVV10": 1.4, "CCSD(T) on a cluster": 1.46, "HSE06-D3(BJ)": 1.47, "rev-vdW-DF2": 1.16, "RPBE": 1.11, "ωB97M-V on a cluster": 1.54}, {"member": "at the two atoms of one dimer (Ge–PH₂ and Ge–H)", "note": "Its own record lists a doubt.", "r²SCAN+rVV10": 1.09, "HSE06-D3(BJ)": 1.19, "rev-vdW-DF2": 0.98, "RPBE": 0.93}], "agreement": {"margin": 0.03, "all methods but CCSD(T) on a cluster and RPBE and ωB97M-V on a cluster": {"on_each_member's_sign": {"agree": 2, "disagree": 0}, "on_each_pair's_order": {"agree": 1, "disagree": 0}}, "all methods": {"on_each_member's_sign": {"agree": 2, "disagree": 0}, "on_each_pair's_order": {"agree": 1, "disagree": 0}}, "HSE06-D3(BJ) against r²SCAN+rVV10": {"on_each_member's_sign": {"agree": 2, "disagree": 0}, "on_each_pair's_order": {"agree": 1, "disagree": 0}, "mean_difference": 0.085, "mean_absolute_difference_as_percent_of_the_mean_size": 6.8, "mean_absolute_difference_in_changes_between_members_as_percent_of_their_mean_size": 9.7}, "rev-vdW-DF2 against r²SCAN+rVV10": {"on_each_member's_sign": {"agree": 2, "disagree": 0}, "on_each_pair's_order": {"agree": 1, "disagree": 0}, "mean_difference": -0.175, "mean_absolute_difference_as_percent_of_the_mean_size": 14.1, "mean_absolute_difference_in_changes_between_members_as_percent_of_their_mean_size": 41.9}, "RPBE against r²SCAN+rVV10": {"on_each_member's_sign": {"agree": 2, "disagree": 0}, "on_each_pair's_order": {"agree": 1, "disagree": 0}, "mean_difference": -0.225, "mean_absolute_difference_as_percent_of_the_mean_size": 18.1, "mean_absolute_difference_in_changes_between_members_as_percent_of_their_mean_size": 41.9}}}]}